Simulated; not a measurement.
{"property": "adsorption energy", "adsorbate": "benzaldehyde", "adsorbate_name": "benzaldehyde", "adsorbate_formula": "C7H6O", "surface": "W(110), with half a layer of O in threefold hollows (2×1)", "series": ["Adsorption of aldehydes and ketones on W(110), with half a layer of O in threefold hollows (2×1), changing the groups on the carbonyl", "Adsorption of substituted benzenes on W(110), with half a layer of O in threefold hollows (2×1), changing the substituent", "Adsorption of benzaldehyde on metals with adsorbed O, changing the metal, with its usual cover of O"], "definition": "The energy of the slab with one adsorbate, less those of the relaxed clean slab and the free adsorbate, so that a negative one means binding. It has no zero-point, thermal or spin–orbit term.", "method": "Plane-wave PAW DFT, with a dipole correction and Gaussian smearing of 0.2 eV, extrapolated to none. r²SCAN+rVV10 relaxed the slabs at a cutoff of 570 eV with a Γ-centred 3×3 mesh. rev-vdW-DF2 and vdW-DF2 each relaxed the lowest structure and its references again, with no search of its own (so a looser form may be lower in it) and with the slab scaled to its own lattice, at 510 eV (570 for vdW-DF2). The free adsorbate is in a box, at Γ with 0.01 eV of smearing, relaxed from a conformer that the learned potential OrbMol chose. The DFT code's cutoffs are the middle of a smooth edge, and its single points have its search for lower electronic states. The slab's runs have no spin.", "slab": "The slab was cut from the bulk crystal, with 4 atomic layers. The lowest 2 are held at the bulk's places. Its cell has 64 W and 8 O, and one adsorbate on one side, which is 0.88 per nm².", "search": "The learned potential PET-MAD with D3 and another learned potential proposed poses from 240 starts and 64 further moves. DFT took a few steps in 10 trials, and went on to relax 3. The search was for the whole molecule, and didn't look for its reactions, whose products may lie much lower. Starts were put in contact, so a barrier may lie between the gas and a structure here.", "known_errors": "This sort of face wasn't checked against measurements. On others r²SCAN+rVV10 mostly bound small adsorbates too strongly, with mean errors of 23% for atoms, radicals and CO on bare metals, 31% for other molecules there and 41% on bare conducting compounds. Against the RPA on its own structures, on Cu, Ru, Mo and TiN, r²SCAN+rVV10 bound molecules more strongly by 0.42 eV on average (44%, in 38 cases), and atoms and radicals by 0.45 eV (12%, in 17). rev-vdW-DF2 did so by 21% and 13%. In 70 random cases, two searches that were at least as thorough as this one differed by over 0.05 eV in five (by up to 1.2 eV, or about 50%), and in a sixth only one of them found a minimum with the molecule whole. So a lower structure is missed in a few per cent or more. In 25 cases, 1.3 to 2 times the area moved the energy by 0.02 eV on average (1%), and 0.19 at most. On ten metallic faces two more held layers moved CO's and O's energies by 0.06 eV on average (2%), and by 0.13 at most.", "adsorption_energy_eV": {"r²SCAN+rVV10": -1.9, "rev-vdW-DF2": -1.63, "vdW-DF2": -0.96}, "agreement": "The 3 functionals agree on the sign. They span 0.94 eV, or 49% of r²SCAN+rVV10's value.", "log10_of_the_desorption_rate_per_s": {"about": "Only an estimate, which takes the binding energy for the barrier. Its prefactor of 1e16 per second is assumed, and could be off by two or three powers of ten. Each 0.1 eV of error in the energy is about another, and r²SCAN+rVV10 mostly binds too strongly, so the true rate is probably higher, and may lie outside the range. A reaction may come first.", "150 °C": {"r²SCAN+rVV10": -7, "range_over_the_functionals": [-7, 5]}, "300 °C": {"r²SCAN+rVV10": -1, "range_over_the_functionals": [-1, 8]}}, "in_r²SCAN+rVV10": {"geometry": {"about": "A bond here is a distance within 0.4 Å of the sum of two covalent radii, or 0.3 Å with H.", "binding": "Its O is bonded to 2 W of the surface; 1 of its C is bonded to 1 W of the surface.", "bonds_to_the_surface": {"adsorbate O (which had bonds to 1 C) to surface W (which had 1 O among its neighbours)": {"ang": [2.07], "bond_index_ICOBI": [0.48]}, "adsorbate C (which had bonds to 1 C, 1 H and 1 O) to surface W (which had 1 O among its neighbours)": {"ang": [2.25], "bond_index_ICOBI": [0.56]}, "adsorbate O (which had bonds to 1 C) to surface W (which had 2 O among its neighbours)": {"ang": [2.17], "bond_index_ICOBI": [0.36]}}, "height_of_its_lowest_O_over_the_outermost_O_ang": 0.5, "its_most_changed_bonds_free_and_adsorbed_ang": {"C–O": [[1.209, 1.441]], "C–H": [[1.113, 1.096], [1.085, 1.087], [1.083, 1.084], [1.083, 1.084]], "C–C": [[1.473, 1.487], [1.395, 1.401], [1.384, 1.389], [1.394, 1.39]]}, "angles_free_and_adsorbed_deg": {"at its bonded C": [[114.3, 120.8, 124.9], [106.4, 109.5, 114.4]]}, "largest_move_in_the_slab_but_for_H_ang": {"O": 0.16}, "shortest_distance_to_its_periodic_images_ang": 6.57}, "parts_of_the_energy_eV": {"straining_the_slab": 0.27, "straining_the_adsorbate": 2.43, "joining_the_two_in_those_shapes": -4.6}, "rVV10's_term_within_the_whole_eV": -0.61, "bader_charges_e": {"net_on_the_adsorbate's_atoms": -0.84, "at_its_closest_bonds_before_and_after": {"adsorbate C (which had bonds to 1 C, 1 H and 1 O)": [1.07, 0.15], "surface W (which had 1 O among its neighbours)": [0.38, 0.74], "adsorbate O (which had bonds to 1 C)": [-1.16, -1.11], "surface W (which had 2 O among its neighbours)": [0.64, 0.89]}}, "dipole_of_the_free_adsorbate_debye": 3.53, "work_function_clean_and_covered_eV": [5.13, 4.95], "d_band_centre_of_the_clean_site_from_the_fermi_level_eV": {"W": -0.18}, "other_relaxed_structures": [{"binding": "Its O is bonded to 2 W of the surface.", "closest_bonds": ["adsorbate O (which had bonds to 1 C) to surface W (which had 1 O among its neighbours), 2.19 Å", "adsorbate O (which had bonds to 1 C) to surface W (which had 2 O among its neighbours), 2.21 Å"], "energy_from_the_same_zero_eV": -1.33}], "structure": {"about": "In Å, from the slab's nearest atom, with z along the outward normal.", "cell_ang": [[10.951, 0.0, 0.0], [-3.65, 10.325, 0.0], [0.0, 0.0, 29.0]], "adsorbate": ["O -1.25 0.33 1.61", "C -1.18 1.72 2.01", "C -2.18 2.12 3.03", "C -3.01 1.19 3.66", "C -3.93 1.61 4.61", "C -4.04 2.96 4.94", "C -3.20 3.88 4.34", "C -2.27 3.47 3.40", "H -0.17 1.87 2.41", "H -2.93 0.14 3.40", "H -4.58 0.88 5.08", "H -4.77 3.28 5.67", "H -3.26 4.93 4.61", "H -1.60 4.19 2.94"], "nearest_atoms_of_the_slab": ["W 0.00 0.00 0.00", "W -2.64 -0.04 -0.01", "W -0.92 2.70 0.00", "O 0.65 3.59 1.15", "O 1.48 0.92 1.13", "O -4.08 0.92 1.09", "O -3.13 -1.74 1.12", "O -0.40 6.08 1.09", "W -1.81 5.21 -0.08", "W -3.55 2.57 -0.03", "W 1.94 2.57 -0.04", "W -1.72 -2.62 -0.04", "O -4.97 3.49 1.09"]}}, "as_the_other_functionals_relaxed_it": {"rev-vdW-DF2": {"lattice_longer_by_percent": 0.3, "bond_from_its_O_to_W_ang": 2.08}, "vdW-DF2": {"lattice_longer_by_percent": 2.7, "bond_from_its_O_to_W_ang": 2.11}}, "orbital_levels_from_the_vacuum_eV": {"about": "An empty level within 1.2 eV of the vacuum is left out.", "r²SCAN+rVV10": {"free_adsorbate": {"highest_filled": -6.21, "lowest_empty": -2.72}}}, "runs_below": "They are those on the slab with its adsorbate, and any that ran out of memory. The references' had like inputs, and are left out with their warnings. The first steps were stopped after six on purpose, which the DFT code can call a failure.", "run_times": ["relaxations with a learned potential, and not DFT (86 atoms): 32 s on one shared H100.", "search for poses with the learned potential PET-MAD-S 1.6.0 and D3 (86 atoms): 862 s on 16 vCPUs (Intel Xeon).", "r²SCAN+rVV10 first steps from several poses in the DFT code, 3 runs (86 atoms): 3,658 to 4,454 s each on 8 vCPUs (Intel Xeon).", "r²SCAN+rVV10 relaxation, 3 runs (86 atoms): 2,587 to 3,129 s each on 8 vCPUs (Intel Xeon).", "r²SCAN+rVV10 single point, 3 runs (86 atoms): 206 to 453 s each on 16 vCPUs (AMD EPYC, Intel Xeon).", "run in the DFT code that needed more memory, 2 runs: 478 to 581 s each on 8 vCPUs (Intel Xeon).", "rev-vdW-DF2 relaxation (86 atoms): 2,802 s on 8 vCPUs (Intel Xeon).", "rev-vdW-DF2 single point (86 atoms): 66 s on 16 vCPUs (AMD EPYC).", "vdW-DF2 relaxation (86 atoms): 1,241 s on 16 vCPUs (AMD EPYC).", "vdW-DF2 single point (86 atoms): 91 s on 16 vCPUs (AMD EPYC)."]}